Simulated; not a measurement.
{"material": "Zr₂Pd on Si(110)", "family": "metallic compounds on silicon and germanium", "design": {"semiconductor": "Si", "face": "(110)", "contact": "Zr2Pd"}, "name": "Zr₂Pd on Si(110)", "semiconductor": "Si", "semiconductor_face": "(110)", "contact": "Zr2Pd", "contact_structure": "relaxed from COD 1522408", "contact_space_group": "I4/mmm", "spin": "none, so any magnetic order is left out", "terminating_element": null, "segregated_element": null, "method": "Periodic cells of alternating semiconductor and contact, each with two interfaces and its own orientation of the contact, which takes the strain. The learned potential PET-MAD chose each cell's endings and arrangement. Our DFT code then relaxed all but the semiconductor's middle in r²SCAN (PAW, 480 eV). A barrier joins r²SCAN's Fermi level to the bulk's HSE06 band edges through the electrostatic potential in that middle, with spin–orbit coupling in the valence edge. It and the interface energy are means of the cell's two interfaces. The interface energy is against the bulk semiconductor and the strained contact, whose strain energy is the learned potential's, at the chemical potentials given, which are in the middle of any range that is left free, and against the pure element for any added atoms. That with no reservoir has each cell at the potentials that favour it least, of those that the two crystals allow. A relaxation has settled once its forces are under 0.12 eV/Å and the next step promises under 0.03 eV, or once they are under 0.35 eV/Å and two steps have gained under 0.03 eV.", "check_against_measurements": {"summary": "This method failed its comparison with measurements on such contacts. Against published barriers of 12 compound contacts on Si and Ge, half of them sputtered nitrides and most with one reading, it was 0.30 eV off (root mean square). The difference between two contacts was 0.36 eV off, which is worse than the 0.26 eV of predicting none, and had the right sign in only 7 of 18 pairs that differ by 0.2 eV or more. Three of the nitrides, including the worst miss, had an amorphous layer at the interface, which the calculation lacks, but it fails without them too. SiGe and interface energies are unchecked. So these values are this method's, and aren't known to be a real contact's.", "properties": {}}, "notes": ["every interface is clean and at 0 K; the search lets the outer 3 to 4 Å of each crystal mix, which for a reactive metal can take up most or all of the contact, as that may be only 11 Å thick", "the search is short and can miss the lowest arrangement, and the barriers have no image lowering or band bending", "the k-mesh is shifted to leave out the zone's centre, so states at a band's very edge aren't sampled; a negative barrier means that the Fermi level lies in the band, and its size is rough", "VASP supplied the band edges' small steps from the k-mesh to the true extrema, and the spin–orbit shift"], "caution": "Some of these results are doubtful; see the notes after them.", "electron_barrier_eV": 0.39, "hole_barrier_eV": 0.72, "hse06_band_gap_eV": 1.12, "interface_energy_J_per_m2": -0.17, "interface_energy_with_no_reservoir_J_per_m2": -0.03, "values_are": "means over the cells", "cells_without_a_result": 0, "barrier_standard_error_eV": 0.18, "barrier_standard_error_is": "from the difference between a cell's two interfaces", "chemical_potentials_against_the_elements_eV": {"Si": 0.0, "Zr": -0.38, "Pd": -0.75}, "cells": [{"contact_face": "(001)", "contact_strains_percent": [-0.1, -5.8], "area_angstrom2": 62.8, "formula": "Pd20Si84Zr37", "electron_barrier_eV": 0.39, "hole_barrier_eV": 0.72, "interface_energy_J_per_m2": -0.17, "rough_electron_barriers_at_the_semiconductors_upper_and_lower_faces_from_the_field_in_its_middle_eV": [0.57, 0.22], "depth_of_the_deepest_atom_whose_bonding_differs_from_the_bulks_angstrom": 3.6, "k_mesh": [4, 4, 1], "largest_force_eV_per_angstrom": 0.058, "relaxation_settled": true, "thickest_mixed_layer_angstrom": 3.4, "contact_atoms": 57, "contact_atoms_over_3.6_angstrom_from_the_semiconductors": 32, "structure_from_the_learned_potential": {"lattice_angstrom": [[3.846, 5.44, 0.0], [-7.693, 5.44, 0.0], [-4.224, 2.274, 43.62]], "species": ["Pd", "Pd", "Pd", "Pd", "Pd", "Pd", "Zr", "Zr", "Zr", "Zr", "Zr", "Zr", "Si", "Pd", "Si", "Si", "Si", "Si", "Si", "Zr", "Si", "Si", "Si", "Si", "Si", "Si", "Si", "Si", "Si", "Si", "Si", "Si", "Si", "Si", "Si", "Si", "Si", "Si", "Si", "Si", "Si", "Si", "Si", "Si", "Si", "Si", "Si", "Si", "Si", "Si", "Si", "Si", "Si", "Si", "Si", "Si", "Si", "Si", "Si", "Si", "Si", "Si", "Si", "Si", "Si", "Si", "Si", "Si", "Si", "Si", "Si", "Si", "Si", "Si", "Si", "Si", "Si", "Si", "Si", "Si", "Si", "Si", "Si", "Si", "Si", "Si", "Si", "Si", "Si", "Si", "Si", "Zr", "Si", "Pd", "Si", "Si", "Si", "Zr", "Si", "Zr", "Zr", "Zr", "Zr", "Si", "Si", "Pd", "Pd", "Pd", "Pd", "Pd", "Pd", "Zr", "Zr", "Zr", "Zr", "Zr", "Zr", "Zr", "Zr", "Zr", "Zr", "Zr", "Zr", "Pd", "Pd", "Pd", "Pd", "Pd", "Pd", "Zr", "Zr", "Zr", "Zr", "Zr", "Zr", "Zr", "Zr", "Zr", "Zr", "Zr", "Zr"], "cartesian_positions_angstrom": [[-6.463, 6.059, -17.58], [-1.983, 6.498, -17.542], [-1.193, 2.241, -17.599], [0.303, 4.705, -17.378], [-4.024, 4.167, -17.375], [-4.817, 8.62, -17.141], [2.276, 5.543, -15.808], [-3.796, 6.569, -15.55], [-2.407, 9.849, -15.503], [-1.844, 4.057, -15.571], [0.727, 2.28, -15.371], [-0.368, 7.114, -15.322], [0.338, 4.757, -13.998], [-4.762, 8.844, -13.966], [-4.018, 4.287, -13.914], [-1.795, 1.944, -13.783], [-2.362, 7.918, -13.718], [-0.058, 0.24, -13.476], [-5.446, 6.432, -13.403], [-1.912, 5.573, -12.693], [-5.68, 8.065, -11.591], [0.12, 4.035, -11.595], [-1.86, 2.698, -11.55], [-3.906, 9.653, -11.511], [-3.828, 3.973, -11.479], [-2.002, 8.25, -11.42], [0.05, 5.434, -9.677], [-1.924, 6.752, -9.62], [-3.858, 5.425, -9.624], [-1.903, 1.395, -9.596], [-5.754, 6.805, -9.601], [-0.008, 0.044, -9.552], [0.006, 4.096, -7.717], [-1.914, 8.15, -7.694], [1.929, 2.732, -7.691], [-3.844, 4.077, -7.691], [-1.919, 2.743, -7.682], [-3.835, 9.514, -7.679], [-1.919, 6.791, -5.77], [-5.77, 6.806, -5.77], [-1.915, 1.362, -5.771], [-3.852, 5.444, -5.77], [0.008, 0.001, -5.762], [0.007, 5.442, -5.778], [-3.846, 4.08, -3.846], [-3.846, 9.519, -3.846], [0.0, 4.08, -3.846], [-1.923, 8.159, -3.846], [1.923, 2.72, -3.846], [-1.923, 2.72, -3.846], [-1.923, 6.8, -1.923], [-5.77, 6.8, -1.923], [-1.923, 1.36, -1.923], [-3.846, 5.44, -1.923], [0.0, 0.0, -1.923], [0.0, 5.44, -1.923], [-3.846, 4.08, 0.0], [-3.846, 9.519, 0.0], [0.0, 4.08, 0.0], [-1.923, 8.159, 0.0], [1.923, 2.72, 0.0], [-1.923, 2.72, 0.0], [-1.923, 6.8, 1.923], [-5.77, 6.8, 1.923], [-1.923, 1.36, 1.923], [-3.846, 5.44, 1.923], [0.0, 0.0, 1.923], [0.0, 5.44, 1.923], [-3.846, 4.08, 3.846], [-3.846, 9.519, 3.846], [0.0, 4.08, 3.846], [-1.923, 8.159, 3.846], [1.923, 2.72, 3.846], [-1.923, 2.72, 3.846], [-1.92, 6.838, 5.844], [-5.76, 6.761, 5.701], [-1.943, 1.326, 5.753], [-3.826, 5.466, 5.748], [-0.002, 0.002, 5.766], [-0.029, 5.425, 5.797], [-5.746, 8.119, 7.576], [-1.988, 2.71, 7.639], [-3.867, 4.119, 7.656], [-0.006, 3.977, 7.681], [-3.845, 9.506, 7.686], [-1.936, 8.142, 7.865], [-5.704, 6.747, 9.469], [1.225, 7.102, 9.624], [-3.595, 10.657, 9.74], [-3.764, 5.254, 9.751], [0.266, 4.977, 9.788], [-3.338, 7.982, 10.406], [-0.563, 8.446, 10.549], [-0.54, 1.913, 10.725], [1.565, 3.201, 10.857], [-1.697, 5.791, 10.845], [-6.208, 4.556, 12.15], [2.656, 5.192, 12.141], [-2.541, 2.418, 12.17], [-0.454, 4.095, 12.577], [-3.54, 4.908, 12.651], [-1.451, 7.497, 12.971], [-5.919, 7.12, 13.082], [-3.78, 8.999, 13.895], [0.854, 6.151, 13.948], [-2.877, 2.983, 14.651], [1.564, 3.892, 14.779], [-5.574, 4.616, 14.738], [-0.493, 0.721, 14.826], [-3.668, 6.808, 14.785], [-1.233, 5.318, 14.963], [-0.722, 3.094, 16.498], [-5.894, 6.79, 16.562], [-3.396, 4.866, 16.655], [1.145, 5.9, 16.763], [-3.966, 9.486, 16.727], [-1.423, 7.681, 16.509], [-3.015, 2.7, 18.766], [-0.419, 0.908, 18.757], [-5.585, 4.489, 18.773], [-1.126, 5.383, 18.72], [1.446, 3.557, 18.778], [-3.66, 7.174, 18.762], [-1.395, 7.684, 20.545], [1.174, 5.865, 20.412], [-3.998, 9.509, 20.44], [-3.361, 4.905, 20.613], [-0.769, 3.087, 20.606], [-5.964, 6.741, 20.639], [-3.012, 2.622, 22.345], [-0.534, 0.798, 22.384], [-5.641, 4.448, 22.328], [-1.032, 5.406, 22.238], [1.485, 3.608, 22.381], [-3.677, 7.254, 22.272], [-1.43, 7.608, 24.43], [1.072, 5.812, 24.646], [-3.963, 9.426, 24.647], [-3.293, 4.998, 24.305], [-0.787, 3.176, 24.43], [-5.954, 6.694, 24.363]]}, "structure_relaxed_in_r2scan": {"lattice_angstrom": [[3.846, 5.44, 0.0], [-7.693, 5.44, 0.0], [-4.225, 2.25, 43.652]], "species": ["Pd", "Pd", "Pd", "Pd", "Pd", "Pd", "Zr", "Zr", "Zr", "Zr", "Zr", "Zr", "Si", "Pd", "Si", "Si", "Si", "Si", "Si", "Zr", "Si", "Si", "Si", "Si", "Si", "Si", "Si", "Si", "Si", "Si", "Si", "Si", "Si", "Si", "Si", "Si", "Si", "Si", "Si", "Si", "Si", "Si", "Si", "Si", "Si", "Si", "Si", "Si", "Si", "Si", "Si", "Si", "Si", "Si", "Si", "Si", "Si", "Si", "Si", "Si", "Si", "Si", "Si", "Si", "Si", "Si", "Si", "Si", "Si", "Si", "Si", "Si", "Si", "Si", "Si", "Si", "Si", "Si", "Si", "Si", "Si", "Si", "Si", "Si", "Si", "Si", "Si", "Si", "Si", "Si", "Si", "Zr", "Si", "Pd", "Si", "Si", "Si", "Zr", "Si", "Zr", "Zr", "Zr", "Zr", "Si", "Si", "Pd", "Pd", "Pd", "Pd", "Pd", "Pd", "Zr", "Zr", "Zr", "Zr", "Zr", "Zr", "Zr", "Zr", "Zr", "Zr", "Zr", "Zr", "Pd", "Pd", "Pd", "Pd", "Pd", "Pd", "Zr", "Zr", "Zr", "Zr", "Zr", "Zr", "Zr", "Zr", "Zr", "Zr", "Zr", "Zr"], "cartesian_positions_angstrom": [[-6.498, 6.065, -17.657], [-1.979, 6.534, -17.549], [-1.232, 2.238, -17.661], [0.28, 4.631, -17.349], [-3.932, 4.096, -17.447], [-4.869, 8.521, -17.255], [2.288, 5.478, -15.85], [-3.766, 6.613, -15.506], [-2.402, 9.848, -15.588], [-1.836, 4.085, -15.556], [0.67, 2.255, -15.376], [-0.315, 7.118, -15.347], [0.348, 4.768, -14.003], [-4.888, 8.915, -13.954], [-4.057, 4.321, -13.927], [-1.74, 1.957, -13.823], [-2.26, 7.987, -13.743], [-0.012, 0.221, -13.493], [-5.459, 6.484, -13.407], [-1.922, 5.6, -12.667], [-5.67, 8.062, -11.555], [0.109, 4.016, -11.611], [-1.876, 2.657, -11.585], [-3.912, 9.662, -11.511], [-3.86, 3.939, -11.506], [-2.042, 8.246, -11.395], [0.037, 5.426, -9.684], [-1.931, 6.757, -9.592], [-3.854, 5.417, -9.644], [-1.917, 1.388, -9.602], [-5.756, 6.793, -9.583], [-0.019, 0.041, -9.552], [0.006, 4.09, -7.72], [-1.918, 8.147, -7.68], [1.928, 2.723, -7.681], [-3.845, 4.075, -7.704], [-1.923, 2.737, -7.69], [-3.839, 9.513, -7.681], [-1.919, 6.791, -5.761], [-5.771, 6.805, -5.764], [-1.916, 1.363, -5.774], [-3.852, 5.44, -5.777], [0.006, -0.003, -5.765], [0.007, 5.437, -5.78], [-3.846, 4.08, -3.846], [-3.846, 9.519, -3.846], [0.0, 4.08, -3.846], [-1.923, 8.159, -3.846], [1.923, 2.72, -3.846], [-1.923, 2.72, -3.846], [-1.923, 6.8, -1.923], [-5.77, 6.8, -1.923], [-1.923, 1.36, -1.923], [-3.846, 5.44, -1.923], [0.0, 0.0, -1.923], [0.0, 5.44, -1.923], [-3.846, 4.08, 0.0], [-3.846, 9.519, 0.0], [0.0, 4.08, 0.0], [-1.923, 8.159, 0.0], [1.923, 2.72, 0.0], [-1.923, 2.72, 0.0], [-1.923, 6.8, 1.923], [-5.77, 6.8, 1.923], [-1.923, 1.36, 1.923], [-3.846, 5.44, 1.923], [0.0, 0.0, 1.923], [0.0, 5.44, 1.923], [-3.846, 4.08, 3.846], [-3.846, 9.519, 3.846], [0.0, 4.08, 3.846], [-1.923, 8.159, 3.846], [1.923, 2.72, 3.846], [-1.923, 2.72, 3.846], [-1.922, 6.857, 5.858], [-5.754, 6.764, 5.69], [-1.941, 1.326, 5.746], [-3.818, 5.467, 5.742], [0.002, 0.005, 5.766], [-0.034, 5.437, 5.782], [-5.742, 8.134, 7.552], [-1.98, 2.708, 7.627], [-3.864, 4.116, 7.649], [-0.009, 3.991, 7.656], [-3.829, 9.535, 7.702], [-1.934, 8.146, 7.901], [-5.662, 6.762, 9.441], [1.239, 7.112, 9.644], [-3.544, 10.677, 9.786], [-3.731, 5.252, 9.735], [0.23, 4.998, 9.765], [-3.405, 8.004, 10.482], [-0.562, 8.468, 10.581], [-0.502, 1.953, 10.713], [1.564, 3.269, 10.858], [-1.719, 5.844, 10.857], [-6.192, 4.569, 12.164], [2.683, 5.248, 12.203], [-2.547, 2.422, 12.145], [-0.466, 4.117, 12.566], [-3.526, 4.975, 12.644], [-1.433, 7.543, 12.977], [-5.924, 7.117, 13.047], [-3.769, 8.88, 13.757], [0.795, 6.123, 13.922], [-2.723, 2.922, 14.597], [1.579, 3.866, 14.828], [-5.698, 4.656, 14.738], [-0.541, 0.824, 14.932], [-3.722, 6.798, 14.845], [-1.254, 5.311, 14.989], [-0.725, 3.136, 16.563], [-5.914, 6.77, 16.575], [-3.43, 4.792, 16.583], [1.141, 5.91, 16.763], [-3.972, 9.496, 16.672], [-1.447, 7.63, 16.545], [-3.047, 2.697, 18.78], [-0.416, 0.913, 18.738], [-5.585, 4.477, 18.746], [-1.168, 5.366, 18.704], [1.461, 3.553, 18.76], [-3.675, 7.146, 18.698], [-1.431, 7.672, 20.536], [1.171, 5.839, 20.347], [-4.001, 9.498, 20.382], [-3.385, 4.887, 20.712], [-0.777, 3.084, 20.62], [-5.965, 6.732, 20.665], [-3.026, 2.58, 22.374], [-0.546, 0.78, 22.429], [-5.665, 4.43, 22.349], [-1.024, 5.398, 22.256], [1.481, 3.626, 22.41], [-3.691, 7.264, 22.258], [-1.454, 7.577, 24.427], [1.087, 5.81, 24.641], [-3.97, 9.389, 24.636], [-3.329, 4.972, 24.269], [-0.788, 3.176, 24.457], [-5.942, 6.705, 24.353]]}}], "notes_on_the_results": {"notes": ["in its cell the two crystals have mixed, so the interface isn't abrupt: the barrier there is that of the mixed layer found, and not of the contact's own crystal and face, and the interface energy includes the heat of that reaction, as far as this thin cell and short search let it go", "the search could add or remove atoms at the chemical potentials given, as if from a reservoir, and the interface energy includes what that gained; had the two crystals been their only source, with pure elements left over, the same cells would give −0.03 J/m², or less if those elements reacted in turn"]}, "run_times": ["structure search with the learned potential PET-MAD, 2 runs (127 to 141 atoms): 801 to 988 s each on 16 vCPUs (AMD EPYC).", "r²SCAN relaxation in our DFT code (141 atoms): 213 s on 16 vCPUs (Intel Xeon).", "r²SCAN single point in our DFT code (141 atoms): 1,412 s on 16 vCPUs (Intel Xeon)."]}